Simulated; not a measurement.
{"subject": "Diffusion of one Ti adatom on Mo(110) under 3% of biaxial compression", "series": ["Adatoms on Mo(110) under 3% of biaxial compression, in which the adatom changes", "Ti adatoms on Mo(110), under strain, in which the biaxial strain changes"], "substrate": "The cell has Mo₆₄ and one adatom, in 10.56 × 10.56 Å at 109°, and is 22.2 Å high. It was cut from the bcc crystal (a = 3.143 Å in r²SCAN+rVV10), with close-packed rows along x, and its lowest 32 atoms are held. The clean slab was relaxed in each semilocal method, also from one random shake, which found nothing lower by over 0.02 eV. No other reconstruction was tried, whatever the real face does.", "method": {"r²SCAN+rVV10": "Plane-wave PAW in the DFT code, with a cutoff of 450 eV (the middle of a smooth one), 3 × 3 k-points centred on Γ, Gaussian smearing of 0.15 eV extrapolated to zero, and a dipole correction. Spin is collinear, with a free moment. Each site and saddle is converged to 0.03 eV/Å on DFT's own forces, and each saddle's DFT curvature along its path is negative or nearly zero, unless a doubt says otherwise. Forces had an SCF tolerance of 1e-6 eV an atom, which is looser than the default. Each energy had the default, and the program's search for lower electronic states.", "PBEsol": "Converged in the same way at its own lattice constant (-0.4%), with a cutoff of 420 eV. Its points began at r²SCAN+rVV10's, and it had no search of its own for other sites or paths.", "RPBE": "Converged in the same way at its own lattice constant (+1.0%), with a cutoff of 420 eV. Its points began at r²SCAN+rVV10's, and it had no search of its own for other sites or paths.", "search": "The learned potential PET-MAD-S v1.6.0 and then PET-OMat-S v1.0.0, corrected to this case's 12 r²SCAN+rVV10 points, proposed the structures. From 6 unlike places it found 1 site and traced 2 paths between sites, and 2 exchanges with one surface atom, of which DFT followed the lowest if it came within about 0.6 eV of the hops. Every energy here is DFT's, but which sites a saddle joins, and the stability of each point in other directions, rest on that corrected potential. An exchange that DFT didn't follow can still end far below the adatom's lowest site.", "left_out": "The energies have no zero-point or thermal part, and no spin–orbit coupling. The cell is neutral, and the surface has no defects but those named."}, "known_errors": ["No measurement on a strained, capped, alloyed or partly covered metal was compared. Against 87 measured barriers on flat faces, mostly of metals, r²SCAN+rVV10's median error is 26% (0.08 eV), more often too high than too low, which misses our mark of 20%. Between cases that share an adatom or a substrate and differ by over 0.1 eV, it has the right order in 169 of 186 pairs, with a mean error of 47% of the mean difference. The measurements have errors too, and those of different laboratories sometimes differ severalfold. On the 67 that all three have, the median errors are 25% in r²SCAN+rVV10, 26% in PBEsol and 19% in RPBE.", "Against 26 measured adsorption energies of metal atoms, nearly all on metals, r²SCAN+rVV10's median error is 26% (0.53 eV; always guessing the measured median gives 15%), and it binds too strongly in 21. That misses our mark of 10%.", "A harder search from other starts, begun on another potential, was made for 24 random cases of this sort. It changed none of 31 barriers by over 0.03 eV, and 2 more had a value in only one of the searches. Rearranged structures are only met by chance, and it met one over 0.1 eV below the usual search's lowest in 1 of those cases. In one its lowest site was 1.6 eV (20%) higher.", "In 15 random cases on flat metals, two more layers with a finer k-mesh and more vacuum changed barriers by a mean of 0.01 eV (2% of their mean size) and at most 0.03 eV, and adsorption energies by a mean of 0.04 eV (1% or less of their mean size) and at most 0.14 eV. In 1 case the larger cell gave no barrier. In one more the two cells' lowest sites were unlike structures, 2.8 eV apart.", "In 11 random cases on flat metals, a wider cell changed barriers by a mean of 0.01 eV (3% of their mean size) and at most 0.07 eV, and adsorption energies by a mean of 0.04 eV (1% of their mean size) and at most 0.11 eV. In one more the two cells' lowest sites were unlike structures, 1.1 eV apart."], "meanings": "An adsorption energy is from the clean slab and the free atom, and is negative where the atom binds. A barrier for hopping is the highest saddle on the lowest route that was found from the adatom's lowest site to a copy of it, less that site's energy. A structure counts as rearranged, and not as a site, if an atom of the slab has left its place, or if the adatom lies over 2 Å below where it would touch the slab from above (by covalent radii).", "energies_eV": {"barrier for hopping, in the easiest direction": {"r²SCAN+rVV10": 0.355, "PBEsol": 0.289, "RPBE": 0.315}, "adsorption energy": {"r²SCAN+rVV10": -4.83, "PBEsol": -5.635, "RPBE": -4.675}}, "agreement_between_methods": ["The barrier for hopping spans 0.066 eV among these 3 methods, or 21% of their mean size.", "The adsorption energy spans 0.960 eV among these 3 methods, or 19% of their mean size.", "They agree on the sign of each energy that more than one of them gives."], "rates_per_second": {"about": "At 25, 100, 250 and 400 °C, for crossing one copy of that saddle from the site that its barrier counts from, by transition-state theory with no tunnelling or recrossing. Every method takes r²SCAN+rVV10's prefactors, which treat the adatom alone, on a held slab, as a quantum harmonic oscillator. The prefactors haven't been checked against measurements, and an error of 0.1 eV in a barrier changes a rate 49-fold at 25 °C and 5.6-fold at 400 °C.", "hopping, in the easiest direction": {"prefactor": "3.3e12, 3.3e12, 3.3e12, 3.3e12 (from vibrations of 2.6, 3.7 and 7.3 THz at the site, and 3.2 and 6.8 THz across the saddle)", "r²SCAN+rVV10": "3.3e6, 5.3e7, 1.3e9, 7.2e9", "PBEsol": "4.3e7, 4.1e8, 5.4e9, 2.3e10", "RPBE": "1.6e7, 1.8e8, 3.0e9, 1.4e10", "fastest_over_slowest": "13, 7.8, 4.3, 3.1"}}, "routes_in_r²SCAN+rVV10": {"barrier for hopping, in the easiest direction": "Routes of this height span the whole plane. On the corrected potential one of them has 1 move, of 2.6 Å, and advances by (2.6, 0.0) Å."}, "sites_and_saddles_in_r²SCAN+rVV10": {"lowest site": {"place": "a long bridge (the lattice's own site)", "nearest_neighbours_A": "2 Mo at 2.54, 2 Mo at 2.87", "height_over_the_clean_slab's_outermost_atom_A": 2.01, "most_displaced_atom_of_the_slab": "Mo, by 0.09 Å", "adatom's_Bader_charge_e": 0.79, "adatom's_Hirshfeld_moment_muB": 1.16, "cell's_moment_muB": 1.21, "change_in_the_work_function_eV": -0.81, "atoms_around_the_adatom_A": "Ti 0.00 0.00 0.00; Mo -0.89 -1.26 -2.02; Mo 0.89 1.26 -2.02; Mo -1.73 1.23 -1.93; Mo 1.73 -1.23 -1.93; Mo 0.00 0.00 -4.23; Mo -3.54 -1.21 -1.99; Mo 0.03 -3.74 -1.99; Mo 3.54 1.21 -1.99; Mo -0.03 3.74 -1.99"}, "saddle of the hop": {"energy_over_the_lowest_site_eV": 0.355, "place": "a short bridge", "nearest_neighbours_A": "2 Mo at 2.48", "height_over_the_clean_slab's_outermost_atom_A": 2.02, "most_displaced_atom_of_the_slab": "Mo, by 0.08 Å", "adatom's_Bader_charge_e": 0.8, "adatom's_Hirshfeld_moment_muB": 1.2, "cell's_moment_muB": 1.18, "change_in_the_work_function_eV": -0.79, "adatom's_rough_share_of_the_motion_along_the_path": 0.97, "atoms_around_the_adatom_A": "Ti 0.00 0.00 0.00; Mo -0.43 1.31 -2.06; Mo 0.43 -1.31 -2.06; Mo -2.17 -1.21 -1.95; Mo 2.17 1.21 -1.95; Mo -3.06 1.25 -1.97; Mo 3.07 -1.25 -1.97"}}, "clean_surface": {"work_function_eV": {"r²SCAN+rVV10": 4.89, "PBEsol": 4.84, "RPBE": 4.56}, "top_layer's_d_band_centre_from_the_Fermi_level_eV": {"r²SCAN+rVV10": {"Mo": -0.26}}}, "free_atom": {"moment_muB": {"r²SCAN+rVV10": 4.0, "PBEsol": 4.0, "RPBE": 3.7}, "note": "Each is that method's lowest state, while the real atom has 2 unpaired electrons (by ASE's table)."}, "run_times": ["r²SCAN+rVV10 relaxation of a bulk metal in the DFT code (1 atoms): 9 s on 8 vCPUs (AMD EPYC).", "r²SCAN+rVV10 relaxation of a clean slab (64 atoms): 352 s on 16 vCPUs (AMD EPYC).", "search for sites and paths on the learned potential PET-MAD-S v1.6.0 (65 atoms): 347 s on 8 vCPUs (Intel Xeon).", "r²SCAN+rVV10 single points that steer the search in the DFT code, 3 runs (65 atoms): 12 to 26 s each on one H100.", "search for sites and paths on the learned potential PET-OMat-S v1.0.0, corrected to the DFT points so far, 2 runs (65 atoms): 110 to 146 s each on 8 vCPUs (Intel Xeon).", "r²SCAN+rVV10 points that settle a minimum, and its search for lower states, in the DFT code (65 atoms): 48 s on one H100.", "r²SCAN+rVV10 points that settle a saddle, and its search for lower states, in the DFT code (65 atoms): 45 s on one H100.", "r²SCAN+rVV10 single point of a clean slab, with the search for lower states, in the DFT code (64 atoms): 392 s on 16 vCPUs (AMD EPYC).", "r²SCAN+rVV10 states of a free atom in the DFT code (1 atoms): 146 s on 8 vCPUs (AMD EPYC).", "r²SCAN+rVV10 single points for the adatom's vibrations in the DFT code, 2 runs (65 atoms): 31 to 33 s each on one H100.", "PBEsol relaxation of a bulk metal in the DFT code (1 atoms): 7 s on 8 vCPUs (AMD EPYC).", "PBEsol relaxation of a clean slab, 2 runs (64 atoms): 20 to 343 s each on 16 vCPUs (AMD EPYC).", "PBEsol single point of a clean slab, with the search for lower states, in the DFT code (64 atoms): 270 s on 16 vCPUs (AMD EPYC).", "PBEsol states of a free atom in the DFT code (1 atoms): 24 s on 8 vCPUs (AMD EPYC).", "PBEsol points that settle a minimum, and its search for lower states, in the DFT code (65 atoms): 27 s on one H100.", "PBEsol points that settle a saddle, and its search for lower states, in the DFT code (65 atoms): 42 s on one H100.", "RPBE relaxation of a bulk metal in the DFT code (1 atoms): 7 s on 8 vCPUs (AMD EPYC).", "RPBE relaxation of a clean slab, 2 runs (64 atoms): 24 to 250 s each on 16 vCPUs (AMD EPYC).", "RPBE single point of a clean slab, with the search for lower states, in the DFT code (64 atoms): 292 s on 16 vCPUs (AMD EPYC).", "RPBE states of a free atom in the DFT code (1 atoms): 65 s on 8 vCPUs (AMD EPYC).", "RPBE points that settle a minimum, and its search for lower states, in the DFT code (65 atoms): 24 s on one H100.", "RPBE points that settle a saddle, and its search for lower states, in the DFT code (65 atoms): 44 s on one H100."]}